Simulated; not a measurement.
{"formula": "Mg2ZrSn", "space_group": "P4/mmm", "property": "optical response and colour of a metal", "method": {"name": "r²SCAN", "program": "dft", "known_error": "In our tests on 21 metals, its reflectance near 633 nm missed the measured one by 4 percentage points in the median, but by 19 to 28 in copper, TiN and AuAl₂, and in an earlier test by 38 in VN."}, "notes": ["The spectrum is that of independent particles, without local fields or spin–orbit coupling. The free electrons' damping isn't calculated, but taken as 0.1 eV. The transitions between bands are smeared by 0.1 eV, and their lifetimes, which would smooth peaks and dips, are left out.", "A reflectance is a flat surface's at normal incidence, and the colour is that of its mirror reflection in daylight. They and ε are means over polarisations. The film is free-standing and has that mean ε, and the sunlight is AM1.5G. The sphere is far smaller than the wavelength, and a value for a range is a mean over photon energy. The dip is the lowest clear local minimum from 390 to 750 nm, and its place is only rough.", "These are the figures of the magnetic order that is given, and can change much with that order. The plasma energy and colour can be far off if the moments are false.", "The lowest plasmon is taken as the first energy at which ε₁ rises through zero with an ε₂ under 2, or under 5 if that zero is sharp. The strongest peak of energy loss can lie far higher. Over 8 eV ε₁ often grazes zero, so the plasmon can be many eV wide, and another zero could have counted. Its energy hasn't been tested against measurement."], "caution": "The crystal's structure or ground state is in some doubt; see the notes after the results.", "structure": {"cell": {"a": 4.339, "c": 4.51}, "sites": [["Mg", "2e", 0, 0.5, 0.5], ["Zr", "1a", 0, 0, 0], ["Sn", "1c", 0.5, 0.5, 0]], "relaxed_in": "r²SCAN", "starting_structure": "a calculated one from the Alexandria database"}, "values": {"unscreened_plasma_energy_of_free_electrons_eV": 4.03, "least_unscreened_plasma_energy_over_polarisations_eV": 3.56, "polarisation_of_plasmon_and_onset": "across c", "lowest_plasmon_eV": 14.0, "interband_onset_eV": null, "reflectance_percent": {"450 nm": 46, "550 nm": 48, "633 nm": 51, "650 nm": 51}, "permittivity_at_633_nm": {"ε1": 1.8, "ε2": 16}, "dip_in_reflectance": {"wavelength_nm": 410, "reflectance_percent": 43}, "interband_ε2": {"0.5 eV": 36, "0.75 eV": 20, "1 eV": 19, "1.25 eV": 20, "1.5 eV": 18, "2 eV": 15, "3 eV": 13, "5 eV": 11}, "colour_CIELAB": {"L*": 75, "a*": 2, "b*": 3, "C*": 4}, "sunlight_absorbed_by_an_opaque_piece_percent": 47, "daylight_through_a_10_nm_film_percent": 31, "width_of_hyperbolic_range_eV": 0.0, "absorption_of_a_small_sphere_in_water_um2_per_um3": {"400 to 700 nm": 16, "700 to 1350 nm": 6.4}, "mean_interband_ε2_from_800_to_2500_nm": 21}, "ground_state": {"method": "r²SCAN", "program": "dft", "energy_above_hull_meV_per_atom": 18, "magnetic_order": "antiferromagnetic", "kind_of_order_is_decided_in_this_method": false}, "notes_on_the_results": {"notes": ["The free electrons' plasma energy is 4.03 eV (4.2 across c and 3.6 along c). The plasmon is given for light polarised across c, where the crystal conducts best. That polarisation's ε₁ first rises through zero at 1.19 eV, but with an ε₂ of 26 that is too damped to count as a plasmon. The lowest zero that is sharp, or has little loss, is the plasmon at 14.00 eV.", "For light polarised across c, the ε₂ of the transitions between bands is already over 1 at 0.3 eV, the lowest energy that is looked at, so no onset is given. A clear window, in which it stays under 1 just above the plasmon, is looked for only where the plasmon lies under 5 eV.", "At 633 nm, by axis, ε is −3.6 + 18i across c and 12 + 13i along c. Depending on the polarisation, it reflects 56% across c and 42% along c, a contrast of 15 points by the unrounded values.", "The absorption of a small sphere of it in water has no strong, clear peak between 0.5 and 5 eV, but rises to 48 μm² per μm³ by 5 eV. The sphere's plasmon needs ε₁ near −3.5 and a small ε₂.", "From 1.21 eV to 2.40 eV, ε₁ is negative for one polarisation and positive for another, and that is the widest of several such stretches. But to count as hyperbolic it has to be larger in size than ε₂ in both, and no such range is 0.05 eV wide. Within that stretch it comes nearest at 2.12 eV, where ε is −3.7 + 14i across c and 13 + 13i along c.", "The remaining notes are on the crystal's structure and ground state.", "The magnetic order is undecided, since the lowest states are too close to rank with confidence. Only some starts reach its moments, and DFT often gives such a metal moments that the real one lacks, so this one's may not be real."]}, "run_times": {"this_property": ["r²SCAN single point with independent-particle optics (8 atoms, 1,458 k-points, 106 bands, k·p interpolation between the k-points, spin-polarised): 90 s on 16 vCPUs (AMD EPYC)."]}}